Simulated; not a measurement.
{"formula": "AgCuZnSnSe4", "space_group": "I-4", "property": "self-trapping of a carrier as a small polaron", "of": {"carrier": "hole"}, "method": {"name": "r²SCAN+rVV10 supercell at one k-point, searched from several distortions in PBEsol, with the carrier's self-interaction avoided by taking its energy from an orbital of the distorted, neutral cell and its forces from a run with a twentieth of it", "program": "VASP 6.6.1, with our DFT code for the permittivities", "known_error": "In 34 cases in oxides and halides, of which only three were free holes, it agreed with measurement on whether a carrier traps itself."}, "notes": ["A starting distortion around a single atom was calculated for Se and Cu, and for no other element.", "Only a few of the crystal's bonds and sites were distorted, so a trap elsewhere isn't ruled out.", "The values leave out spin–orbit coupling.", "The remaining notes are on the crystal's structure and ground state.", "r²SCAN+rVV10 puts Cu's and Ag's filled d levels too high, so such a compound's gap is typically 0.6 to 1.1 eV too narrow, and can close."], "values": {"trapping_energy_eV": 0.0}, "structure": {"cell": {"a": 5.804, "c": 11.531}, "sites": [["Ag", "2a", 0, 0, 0], ["Cu", "2c", 0, 0.5, 0.25], ["Zn", "2b", 0, 0, 0.5], ["Sn", "2d", 0, 0.5, 0.75], ["Se", "8g", 0.2257, 0.2497, 0.3727]], "relaxed_in": "r²SCAN+rVV10", "starting_structure": "a calculated one from the Open Quantum Materials Database"}, "ground_state": {"method": "r²SCAN+rVV10", "program": "our DFT code", "energy_above_hull_meV_per_atom": 21, "magnetic_order": "none"}, "notes_on_the_results": {"notes": ["The supercell has 48 atoms, and its images lie 10.8 Å apart. In that cell, at one mean-value k-point, away from Γ, VASP relaxed four starting distortions with PBEsol, in which none bound the hole, and then the likeliest of them with r²SCAN+rVV10. In r²SCAN+rVV10, at that k-point, the undistorted cell's highest filled orbital is 46% on Se, 37% on Cu and 12% on Ag, counting only what lies within spheres about the atoms.", "No self-trapped hole was found. From the likeliest starting structure it spread too far to count as localised in both functionals, even when the forces that it exerts on the atoms were artificially increased. So the trapping energy is given as 0. A large polaron, wider than the cell, isn't ruled out."]}, "run_times": {"this_property": ["Our DFT code, r²SCAN single point, 2 runs (8 atoms): 15 s (200 k-points) and 30 s (4×4×4 k-mesh) on 4 vCPUs.", "Our DFT code, r²SCAN single point with band energies, 3 runs (8 atoms, 128 k-points): from 12 s (bands at 3 k-points) to 27 s (bands at 97 k-points) on 4 vCPUs (Intel Xeon 6975P-C), summing to 53 s.", "Our DFT code, r²SCAN DFPT permittivity and Born charges with their ground state (8 atoms, 4×4×4 k-mesh): 11 min on 4 vCPUs (Intel Xeon 6975P-C).", "Our DFT code, r²SCAN DFPT Γ-point phonons with their ground state (8 atoms, 4×4×4 k-mesh): 23 min on 4 vCPUs (AMD EPYC 9R45)."]}}